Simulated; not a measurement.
{"formula": "Pd2HfF8", "space_group": "C2/m", "property": "dielectric response", "method": {"name": "r²SCAN finite displacements for the vibrations and the Born charges, by forces and Berry phases, and HSE06 perturbation theory for the electronic permittivity, at 0 K, in its magnetic order and averaged over that order's domains", "program": "dft", "known_error": "In our tests of this method on magnetic insulators in which HSE06 gave a value, most of them with a U, the electronic permittivity was typically 5% from the measured one (12 crystals, whose mean errors reached 10%), and the static one typically 7% (15, many measured at room temperature, whose mean errors reached 21%), but no tested crystal had a moment on a 4d or 5d metal."}, "notes": ["Perturbation theory here doesn't take r²SCAN with spin, so the electronic permittivity is HSE06's, on the same structure.", "The indices and the reflectance, at normal incidence, hold well below the gap and above the vibrations, and the polarisability is by Clausius and Mossotti's relation. A single permittivity is a mean over directions, and the single index and the reflectance follow from the mean electronic permittivity. The principal indices are listed lowest first, and the birefringence is their spread.", "Tensors have x along a and y in the plane of a and b, and a Born tensor is that of the atom at its site's listed position, with a row for each direction of the field. An element's sites are numbered in the structure's order.", "The listed frequencies are harmonic, at Γ and transverse, with each degenerate set given once. Stability away from Γ wasn't calculated.", "The values leave out spin–orbit coupling.", "The remaining notes are on the crystal's structure and ground state.", "r²SCAN can choose the wrong magnetic order, or give one to a crystal that really has none."], "caution": "The crystal's structure or ground state is in some doubt; see the notes after the results.", "structure": {"cell": {"a": 9.631, "b": 7.233, "c": 4.443, "beta": 96.59}, "sites": [["Pd", "4i", 0.377, 0, 0.7351], ["Hf", "2a", 0, 0, 0], ["F", "4i", 0.1534, 0, 0.7352], ["F", "4i", 0.3969, 0, 0.2407], ["F", "8j", 0.1057, 0.2013, 0.2388]], "relaxed_in": "r²SCAN", "starting_structure": "a calculated one from the Alexandria database"}, "values": {"static_permittivity": 6.56, "electronic_permittivity": 2.77, "ionic_permittivity": 3.79, "refractive_index": 1.66, "principal_refractive_indices": [1.609, 1.622, 1.757], "birefringence": 0.148, "reflectance_below_the_gap": 0.062, "electronic_polarisability_Å3_per_formula_unit": 13.6, "static_permittivity_tensor": [[5.79, 0, -0.8], [0, 6.7, 0], [-0.8, 0, 7.19]], "electronic_permittivity_tensor": [[2.63, 0, -0.14], [0, 2.63, 0], [-0.14, 0, 3.04]], "born_charges_e": [{"site": "Pd", "mean": 2.47, "tensor": [[2.41, 0, -0.18], [0, 2.41, 0], [-0.29, 0, 2.61]]}, {"site": "Hf", "mean": 5.07, "tensor": [[5.2, 0, -0.56], [0, 5.73, 0], [0.01, 0, 4.29]]}, {"site": "F1", "mean": -1.31, "tensor": [[-2.4, 0, 0.67], [0, -0.58, 0], [0.51, 0, -0.94]]}, {"site": "F2", "mean": -1.2, "tensor": [[-1.05, 0, 0.19], [0, -0.45, 0], [0.25, 0, -2.1]]}, {"site": "F3", "mean": -1.25, "tensor": [[-0.78, -0.32, -0.2], [-0.52, -2.12, -0.58], [-0.24, -0.41, -0.86]]}], "infrared_active_frequencies_cm-1": [76, 118, 123, 155, 174, 188, 222, 234, 267, 282, 304, 352, 449, 471, 511], "permittivity_that_each_adds": [0.02, 0.29, 0.02, 0.04, 0.49, 0.34, 0.02, 0.44, 0.05, 0.2, 0.64, 0.18, 0.6, 0.27, 0.2], "other_optical_frequencies_cm-1": [78, 87, 116, 117, 183, 189, 213, 257, 268, 313, 331, 335, 485, 502, 625], "highest_polar_longitudinal_frequency_cm-1": 603}, "ground_state": {"method": "r²SCAN", "program": "dft", "energy_above_hull_meV_per_atom": 69, "magnetic_order": "antiferromagnetic"}, "notes_on_the_results": {"notes": ["Of the 3.79 that the ions add to the mean permittivity, 0.64 comes from the vibration at 304 cm⁻¹ (kinetic energy 85% F and 15% Pd), 0.60 from that at 449 cm⁻¹ (87% F and 12% Hf) and 0.49 from that at 174 cm⁻¹ (86% F). The lowest vibration that adds 0.1 or more is at 118 cm⁻¹ (52% F, 31% Pd and 17% Hf), and adds 0.29. The polar vibrations' mean frequency, weighted by what each adds and taken over inverse squares, is 225 cm⁻¹. That leaves out those under 118 cm⁻¹, which together add only 0.02.", "The lowest optical vibration's kinetic energy is 42% Pd, 40% Hf and 18% F, and the highest one's 100% F.", "The structure's symmetry forbids piezoelectricity.", "For comparison, the crystal was relaxed again and calculated wholly in PBEsol, with a U of 3.5 eV on Pd. Its volume there is 1.1% larger. Its gap on the k-mesh is then 2.52 eV. That gives a mean electronic permittivity of 3.31 and a static one of 7.11, with the lowest vibration at 77 cm⁻¹. That relaxation, and any run in PBEsol with phonons or Berry phases, count in this record's times, but not in its values.", "The remaining notes are on the crystal's structure and ground state.", "Without a U, the gap in r²SCAN of a compound with moments on an open d shell can be several times too narrow."]}, "run_times": {"this_property": ["r²SCAN finite-difference Γ-point phonons with their ground state (22 atoms, 60 k-points, spin-polarised): 26 min on 16 vCPUs (Intel Xeon).", "r²SCAN single point with Berry-phase polarisation, 34 runs (22 atoms, 80 k-points, spin-polarised): 25 to 68 s each on 16 vCPUs, summing to 26 min.", "HSE06 single point (22 atoms, 18 k-points, spin-polarised): 58 s on 16 vCPUs (Intel Xeon).", "HSE06 DFPT permittivity and Born charges with their ground state (22 atoms, 18 k-points, further k-points of its own for the field's response, spin-polarised): 20 min on 32 vCPUs (Intel Xeon).", "PBEsol+U single point (22 atoms, 36 k-points, spin-polarised): 47 s on 4 vCPUs (Intel Xeon).", "PBEsol+U single point (22 atoms, 144 k-points, spin-polarised): 38 s on 16 vCPUs (Intel Xeon).", "PBEsol+U relaxation (22 atoms, 36 k-points, spin-polarised, 6 steps): 12 s on 16 vCPUs (AMD EPYC).", "PBEsol+U single point with band energies, 3 runs (22 atoms, 144 k-points, spin-polarised): from 16 s (bands at 45 k-points) to 72 s (bands at 145 k-points) on 16 vCPUs, summing to 2.4 min.", "PBEsol+U DFPT Γ-point phonons, permittivity and Born charges with their ground state (22 atoms, 60 k-points, further k-points of its own for the field's response, spin-polarised): 9.6 min on 16 vCPUs (Intel Xeon).", "Together these used 28 vCPU-hours."]}}